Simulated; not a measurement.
{"material": "amorphous SiO₂/largely crystalline HfO₂ with an oxide layer of 75% Ti and 25% Te", "family": "dipole layers between amorphous silica and largely crystalline hafnia", "design": {"dopant": "Ti", "codopant": "Te", "share": 25}, "added_cations_1e14_per_cm2": {"Te": 1.81, "Ti": 5.44}, "method": "Learned potentials made this structure. NEP89 quenched the two films, and PET-MAD relaxed them, and then, with every mass set to 25 u, melted the middle of the stack at 5000 K, held it at 3200 K for 4.5 ps, cooled it to 1400 K in 9 ps and then to 100 K, and relaxed it. r²SCAN at 500 eV (PAW, Γ point, dipole correction) then relaxed it for up to 12 steps, towards 0.12 eV/Å. Atoms tagged 0 stayed where the potentials put them, and those tagged 2 moved as one body. The undoped stacks' and crystalline oxides' values were calculated beforehand in the DFT code, with the same PAW files. A threshold shift is the vacuum step of a blank, which is the same stack with a layer of HfO₂, less this stack's.", "check_against_measurements": "This method missed its check: for six elements, differences between mean shifts were 0.32 V off, where 0.25 was allowed and predicting no change gives 0.44. That supports a large change's direction, and not its size. The other quantities are unchecked. No measured shift was compared for Te. Measured with Ti alone, in other stacks: about +0.25 V for 1 nm of its oxide (Maeng et al., Applied Physics Letters 96, 082905, 2010).", "limits": "There is no silicon channel, gate metal or fixed charge, and the layer was put at the interface by hand. The potentials have no explicit long-range electrostatics. PET-MAD's energies favour large dipoles more than r²SCAN's do, so it probably exaggerates differences between layers. The slab's free faces can set its gap. The melt's height is fixed by an assumed volume for each oxide, which the added thickness mostly repeats.", "note": "This is one small glass. Its step scatters from glass to glass by 0.6 to 1.2 V, depending on the layer, so only the mean of many is a prediction. A state's shares are as the DFT code divides it among the atoms, and another division would give other shares.", "zero_of_the_shifts": "The blank only adds HfO₂ to HfO₂, which should shift nothing, yet its vacuum step lies 0.26 ± 0.05 V from that of the stack with no layer, for an unknown cause. So the zero of these shifts is unsure by about that much, and those from the blank were mostly more negative than the measured ones.", "threshold_shift_of_all_cells_V": {"mean": -0.373, "standard_error": 0.063, "cells": 126, "mean_from_the_stack_with_no_layer": -0.104}, "r2SCAN": {"vacuum_step_hafnia_less_silica_eV": 0.007, "slab_gap_eV": 2.674, "highest_filled_state_shares": {"O": 0.94, "Si": 0.0, "Hf": 0.06, "Ti": 0.0, "Te": 0.0}, "lowest_empty_state_shares": {"O": 0.21, "Si": 0.01, "Hf": 0.02, "Ti": 0.74, "Te": 0.02}, "threshold_shift_V": -0.461, "largest_force_left_eV_per_angstrom": 0.091, "dopants": {"Te": {"effective_coordination_number": 3.43, "oxygen_bond_angstrom": 1.924, "share_of_its_oxygens_on_Si": 0.29, "share_of_its_oxygens_on_Hf": 0.57}, "Ti": {"effective_coordination_number": 4.39, "oxygen_bond_angstrom": 1.868, "share_of_its_oxygens_on_Si": 0.38, "share_of_its_oxygens_on_Hf": 0.54}}, "Si_O_Si_bridges": 42, "oxygens_on_one_Si": 12, "O_O_bonds": 0}, "structure_from_the_learned_potentials": {"cell_angstrom": [10.5, 10.5, 30.0], "elements": "O O Si Si Si O O O Si O O Si O O Si O Si O Si Si O O O O O Si O Si O O O O Si O Si Si O O Si O O O O Si O O O O O O Si O O Si O O O O O O Si O Si O Si Si O O O Si Si O O O O O O O Hf O O Hf O Hf O Hf Hf O Hf O Hf Hf O O Hf O O O Hf O O O O O O Hf O O Hf O O Hf O O Hf O Hf O Hf O Hf Hf Hf O Hf O Hf O O O Hf O O O O O O O O O Hf O O Hf O Ti Ti Ti O O O Ti Te O O O O Ti O O Te O O O Ti O O O", "tags": "111000111001100110111010000111100000001000100111101011110011111010111000221111211121221112211211222122211221112111112111122122111212121122111112111111111111111111111111", "positions_angstrom": [[6.443, 0.687, 10.937], [7.908, 9.001, 11.004], [1.631, 6.85, 11.398], [5.177, 0.056, 7.177], [10.236, 8.836, 7.563], [8.065, 0.122, 8.876], [5.224, 2.619, 12.495], [1.089, 0.369, 10.719], [8.798, 2.068, 12.457], [1.141, 4.42, 7.956], [4.697, 5.555, 5.996], [4.202, 2.335, 13.72], [8.959, 0.928, 11.293], [2.021, 5.082, 5.592], [1.091, 3.98, 6.39], [0.785, 8.252, 11.518], [4.12, 9.764, 14.08], [6.965, 6.523, 7.14], [7.873, 0.042, 10.484], [4.782, 4.089, 9.612], [1.3, 6.31, 9.9], [5.476, 10.496, 8.74], [7.911, 6.846, 9.512], [4.266, 1.364, 6.778], [8.49, 2.088, 7.147], [3.159, 6.142, 6.122], [2.283, 10.496, 5.806], [5.197, 0.997, 9.983], [4.586, 3.527, 14.772], [2.622, 2.424, 13.44], [2.34, 9.178, 9.6], [9.384, 10.019, 6.767], [2.674, 8.983, 6.32], [4.204, 9.258, 6.898], [2.622, 1.268, 6.79], [8.585, 3.684, 6.803], [8.774, 4.814, 7.984], [2.877, 6.382, 7.709], [2.449, 0.315, 9.789], [6.706, 0.15, 6.571], [2.934, 7.616, 5.438], [1.292, 8.655, 7.152], [7.674, 9.584, 14.732], [8.154, 0.487, 7.298], [1.854, 2.555, 6.212], [5.984, 7.231, 11.48], [3.222, 4.562, 9.579], [1.586, 7.114, 15.115], [5.607, 4.571, 10.921], [9.471, 7.399, 7.37], [6.309, 3.8, 12.166], [7.084, 4.106, 6.213], [3.222, 7.006, 11.644], [8.714, 0.321, 14.695], [5.039, 2.504, 9.469], [4.625, 9.054, 12.704], [10.009, 3.853, 5.957], [5.543, 4.683, 8.36], [2.554, 9.347, 14.229], [8.534, 6.559, 11.957], [7.536, 7.428, 10.972], [4.536, 6.67, 13.834], [0.836, 9.301, 10.285], [2.164, 1.002, 8.35], [4.635, 7.449, 12.379], [2.068, 5.464, 8.773], [4.511, 0.81, 14.232], [3.747, 0.699, 10.638], [7.801, 3.227, 11.858], [8.352, 6.4, 8.002], [6.032, 5.204, 6.886], [10.206, 9.215, 9.143], [9.325, 3.306, 22.917], [1.819, 10.166, 22.298], [10.112, 1.853, 20.837], [6.541, 1.805, 18.663], [4.303, 5.944, 16.282], [9.813, 8.472, 20.435], [3.261, 8.566, 22.747], [9.86, 7.759, 13.999], [7.386, 6.882, 21.979], [8.376, 2.32, 19.569], [9.903, 8.65, 24.562], [5.85, 3.57, 21.72], [1.85, 1.571, 24.223], [3.03, 1.53, 22.56], [8.201, 8.789, 19.047], [5.002, 5.69, 21.741], [0.706, 7.157, 17.139], [4.079, 3.348, 22.713], [8.636, 1.387, 22.713], [0.185, 10.354, 20.502], [0.376, 9.128, 16.357], [6.76, 4.722, 23.458], [5.974, 0.035, 21.697], [4.71, 3.242, 17.446], [9.716, 7.0, 22.676], [7.162, 7.713, 24.488], [5.887, 6.586, 23.537], [1.373, 7.512, 19.004], [9.83, 10.141, 22.422], [1.454, 3.522, 22.424], [1.93, 8.618, 24.377], [2.384, 1.853, 20.612], [7.756, 0.858, 20.806], [0.576, 6.892, 24.137], [1.673, 6.782, 22.438], [4.07, 0.114, 18.669], [5.701, 7.19, 20.472], [2.255, 5.192, 20.646], [1.842, 4.997, 24.446], [4.014, 2.034, 19.227], [10.082, 4.963, 21.228], [4.807, 8.905, 15.32], [0.189, 0.648, 17.302], [2.849, 8.185, 17.008], [8.669, 5.21, 22.678], [2.019, 5.51, 17.293], [1.038, 3.494, 20.319], [9.333, 0.058, 18.875], [0.581, 6.565, 20.618], [2.973, 5.142, 22.738], [0.461, 3.354, 24.118], [4.748, 3.947, 19.834], [8.332, 8.509, 23.083], [9.845, 1.389, 24.405], [3.052, 8.934, 18.875], [0.186, 4.983, 18.99], [7.225, 6.756, 19.097], [7.329, 10.303, 23.081], [3.775, 5.019, 18.326], [9.866, 5.18, 24.458], [1.407, 10.236, 18.882], [5.346, 8.358, 22.3], [7.678, 3.738, 20.778], [6.552, 9.079, 20.251], [3.891, 6.733, 23.798], [4.257, 10.49, 22.985], [4.368, 6.861, 18.975], [6.702, 2.082, 22.78], [8.075, 5.87, 17.414], [4.926, 1.629, 20.989], [9.039, 0.916, 16.161], [0.637, 10.239, 24.011], [10.162, 10.375, 14.024], [5.422, 5.13, 14.886], [0.739, 8.979, 14.601], [0.714, 4.16, 17.356], [0.858, 5.86, 12.456], [9.944, 5.5, 16.604], [10.441, 2.482, 18.241], [6.653, 8.7, 15.915], [6.538, 2.773, 16.983], [7.956, 3.768, 17.966], [6.653, 4.665, 16.191], [6.473, 4.844, 13.386], [2.374, 3.387, 18.574], [1.042, 2.314, 14.387], [1.362, 1.149, 15.777], [7.183, 6.994, 15.946], [9.675, 6.034, 13.374], [8.012, 1.428, 13.739], [10.2, 2.619, 13.046], [7.021, 9.342, 17.486], [3.372, 7.354, 15.519], [0.876, 3.675, 15.496], [9.282, 7.55, 17.831], [3.316, 8.44, 20.774]]}, "structure_after_r2SCAN": {"cell_angstrom": [10.5, 10.5, 30.0], "elements": "O O Si Si Si O O O Si O O Si O O Si O Si O Si Si O O O O O Si O Si O O O O Si O Si Si O O Si O O O O Si O O O O O O Si O O Si O O O O O O Si O Si O Si Si O O O Si Si O O O O O O O Hf O O Hf O Hf O Hf Hf O Hf O Hf Hf O O Hf O O O Hf O O O O O O Hf O O Hf O O Hf O O Hf O Hf O Hf O Hf Hf Hf O Hf O Hf O O O Hf O O O O O O O O O Hf O O Hf O Ti Ti Ti O O O Ti Te O O O O Ti O O Te O O O Ti O O O", "tags": "111000111001100110111010000111100000001000100111101011110011111010111000221111211121221112211211222122211221112111112111122122111212121122111112111111111111111111111111", "positions_angstrom": [[6.42, 0.651, 10.941], [7.92, 8.988, 10.995], [1.586, 6.837, 11.38], [5.177, 0.056, 7.177], [10.236, 8.836, 7.563], [8.065, 0.122, 8.876], [5.133, 2.62, 12.462], [1.076, 0.374, 10.715], [8.69, 2.064, 12.426], [1.141, 4.42, 7.956], [4.697, 5.555, 5.996], [4.079, 2.349, 13.667], [8.93, 0.95, 11.255], [2.021, 5.082, 5.592], [1.091, 3.98, 6.39], [0.758, 8.25, 11.508], [3.967, 9.767, 14.028], [6.965, 6.523, 7.14], [7.856, 0.026, 10.48], [4.771, 4.094, 9.611], [1.271, 6.312, 9.872], [5.476, 10.496, 8.74], [7.893, 6.852, 9.497], [4.266, 1.364, 6.778], [8.49, 2.088, 7.147], [3.159, 6.142, 6.122], [2.283, 10.496, 5.806], [5.191, 1.0, 9.986], [4.45, 3.546, 14.718], [2.507, 2.454, 13.359], [2.337, 9.189, 9.604], [9.384, 10.019, 6.767], [2.674, 8.983, 6.32], [4.204, 9.258, 6.898], [2.622, 1.268, 6.79], [8.585, 3.684, 6.803], [8.774, 4.814, 7.984], [2.877, 6.382, 7.709], [2.438, 0.325, 9.795], [6.706, 0.15, 6.571], [2.934, 7.616, 5.438], [1.292, 8.655, 7.152], [7.459, 9.503, 14.586], [8.154, 0.487, 7.298], [1.854, 2.555, 6.212], [5.944, 7.272, 11.454], [3.21, 4.552, 9.565], [1.419, 7.095, 15.03], [5.549, 4.603, 10.931], [9.471, 7.399, 7.37], [6.228, 3.806, 12.174], [7.084, 4.106, 6.213], [3.18, 6.996, 11.591], [8.519, 0.226, 14.591], [5.056, 2.51, 9.474], [4.514, 9.071, 12.66], [10.009, 3.853, 5.957], [5.543, 4.683, 8.36], [2.401, 9.341, 14.141], [8.468, 6.502, 11.932], [7.509, 7.421, 10.964], [4.47, 6.688, 13.782], [0.831, 9.306, 10.288], [2.164, 1.002, 8.35], [4.578, 7.469, 12.336], [2.068, 5.464, 8.773], [4.351, 0.817, 14.185], [3.735, 0.72, 10.631], [7.705, 3.226, 11.821], [8.352, 6.4, 8.002], [6.032, 5.204, 6.886], [10.206, 9.215, 9.143], [9.045, 3.261, 22.84], [1.539, 10.121, 22.222], [9.842, 1.816, 20.752], [6.271, 1.755, 18.584], [4.081, 5.937, 16.215], [9.56, 8.434, 20.359], [2.981, 8.522, 22.67], [9.705, 7.686, 13.96], [7.11, 6.836, 21.901], [8.105, 2.256, 19.498], [9.623, 8.605, 24.485], [5.57, 3.522, 21.657], [1.569, 1.526, 24.146], [2.75, 1.485, 22.484], [7.96, 8.747, 18.963], [4.728, 5.65, 21.667], [0.467, 7.109, 17.058], [3.798, 3.303, 22.636], [8.356, 1.342, 22.636], [-0.068, 10.325, 20.44], [0.189, 9.09, 16.273], [6.48, 4.677, 23.381], [5.697, -0.002, 21.631], [4.451, 3.186, 17.381], [9.436, 6.955, 22.599], [6.882, 7.668, 24.411], [5.607, 6.541, 23.46], [1.111, 7.479, 18.915], [9.55, 10.096, 22.345], [1.174, 3.477, 22.347], [1.65, 8.573, 24.3], [2.096, 1.818, 20.534], [7.489, 0.804, 20.73], [0.296, 6.848, 24.06], [1.393, 6.737, 22.361], [3.802, 0.078, 18.605], [5.475, 7.141, 20.406], [1.985, 5.153, 20.544], [1.562, 4.952, 24.369], [3.742, 1.995, 19.16], [9.822, 4.923, 21.134], [4.621, 8.908, 15.281], [-0.044, 0.592, 17.225], [2.638, 8.165, 16.937], [8.389, 5.165, 22.601], [1.787, 5.482, 17.241], [0.765, 3.455, 20.253], [9.08, 0.028, 18.802], [0.311, 6.532, 20.536], [2.693, 5.098, 22.661], [0.181, 3.31, 24.041], [4.486, 3.909, 19.769], [8.052, 8.464, 23.006], [9.565, 1.344, 24.328], [2.796, 8.897, 18.811], [-0.102, 4.971, 18.88], [6.994, 6.699, 19.021], [7.049, 10.258, 23.004], [3.516, 4.993, 18.283], [9.586, 5.135, 24.381], [1.144, 10.188, 18.807], [5.066, 8.313, 22.223], [7.404, 3.671, 20.711], [6.295, 9.027, 20.163], [3.611, 6.688, 23.722], [3.977, 10.446, 22.908], [4.112, 6.828, 18.926], [6.401, 2.007, 22.691], [7.865, 5.793, 17.363], [4.632, 1.581, 20.916], [8.813, 0.79, 16.072], [0.357, 10.194, 23.934], [9.946, 10.258, 13.913], [5.276, 5.161, 14.857], [0.58, 8.939, 14.522], [0.49, 4.114, 17.299], [0.799, 5.848, 12.419], [9.714, 5.445, 16.491], [10.223, 2.433, 18.135], [6.476, 8.635, 15.815], [6.269, 2.722, 16.923], [7.729, 3.685, 17.904], [6.397, 4.641, 16.236], [6.401, 4.824, 13.412], [2.112, 3.357, 18.5], [0.933, 2.36, 14.339], [1.116, 1.128, 15.679], [6.987, 6.918, 15.858], [9.607, 5.963, 13.342], [7.87, 1.387, 13.66], [10.067, 2.636, 13.037], [6.846, 9.312, 17.368], [3.195, 7.361, 15.458], [0.768, 3.725, 15.413], [9.052, 7.506, 17.75], [2.992, 8.423, 20.707]]}, "run_times": ["melt and quench of 2 cells with the learned potential PET-MAD, 64 runs (168 atoms): 2,744 to 5,994 s each on 4 vCPUs (AMD EPYC, Intel Xeon).", "r²SCAN relaxation, 128 runs (168 atoms): 97 to 1,153 s each on 16 vCPUs (AMD EPYC, Intel Xeon).", "HSE06 single point, 4 runs (168 atoms): 422 to 689 s each on 16 vCPUs (AMD EPYC, Intel Xeon)."]}